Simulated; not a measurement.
{"series": "Responses to fields and strains: AlN with n anion vacancies and n cation vacancies, in a cell of 48 formula units, stress-free", "what_changes": "the number n", "about": "These values are gathered from the members' own records, and the series may have further members that aren't given here. A pair of members is compared in the methods that have both. The methods disagree on it if two put it in opposite orders, each by more than any stated margin, and it's otherwise too close to tell if one is within that margin. Signs are counted likewise. A percentage is null where the mean size is within the margin. Agreement between methods doesn't show that they're right.", "quantities": [{"quantity": "the wurtzite phase's static permittivity along c", "methods_and_checks": ["DFT, for one domain at 0 K, from structures that the learned potential PET-MAD proposed. Each functional has its own relaxations. Against measurements, the static permittivity of stress-free cells in r²SCAN+rVV10 had errors of −35 to +15% (9 values) in AlN and its alloys."], "members": [{"member": "n = 0 (Al48N48)", "r²SCAN+rVV10": 9.15, "r²SCAN": 9.17, "PBEsol": 9.79, "LDA": 9.53, "HSE06": 9.15}, {"member": "n = 1 (Al47N47)", "r²SCAN+rVV10": 10.12, "r²SCAN": 10.06, "PBEsol": 10.66, "LDA": 10.35, "HSE06": 9.82}, {"member": "n = 2 (Al46N46)", "r²SCAN+rVV10": 10.0, "r²SCAN": 9.95, "PBEsol": 10.54, "LDA": 10.26, "HSE06": 9.77}], "agreement": {"margin": 0.05, "all methods": {"on_each_member's_sign": {"agree": 3, "disagree": 0}, "on_each_pair's_order": {"agree": 2, "disagree": 0, "too_close_to_tell": 1}}, "r²SCAN against r²SCAN+rVV10": {"on_each_member's_sign": {"agree": 3, "disagree": 0}, "on_each_pair's_order": {"agree": 3, "disagree": 0}, "mean_difference": -0.03, "mean_absolute_difference_as_percent_of_the_mean_size": 0.4, "mean_absolute_difference_in_changes_between_members_as_percent_of_their_mean_size": 8.2}, "PBEsol against r²SCAN+rVV10": {"on_each_member's_sign": {"agree": 3, "disagree": 0}, "on_each_pair's_order": {"agree": 3, "disagree": 0}, "mean_difference": 0.573, "mean_absolute_difference_as_percent_of_the_mean_size": 5.9, "mean_absolute_difference_in_changes_between_members_as_percent_of_their_mean_size": 10.3}, "LDA against r²SCAN+rVV10": {"on_each_member's_sign": {"agree": 3, "disagree": 0}, "on_each_pair's_order": {"agree": 3, "disagree": 0}, "mean_difference": 0.29, "mean_absolute_difference_as_percent_of_the_mean_size": 3.0, "mean_absolute_difference_in_changes_between_members_as_percent_of_their_mean_size": 15.5}, "HSE06 against r²SCAN+rVV10": {"on_each_member's_sign": {"agree": 3, "disagree": 0}, "on_each_pair's_order": {"agree": 2, "disagree": 0, "too_close_to_tell": 1}, "mean_difference": -0.177, "mean_absolute_difference_as_percent_of_the_mean_size": 1.8, "mean_absolute_difference_in_changes_between_members_as_percent_of_their_mean_size": 30.9}}}, {"quantity": "the wurtzite phase's e33, in C/m²", "methods_and_checks": ["DFT, for one domain at 0 K, from structures that the learned potential PET-MAD proposed. Each functional has its own relaxations. Against measurements, the constants e of stress-free cells in r²SCAN+rVV10 had errors of −13 to +24% (14 values) in AlN and its alloys."], "members": [{"member": "n = 0 (Al48N48)", "r²SCAN+rVV10": 1.51, "r²SCAN": 1.46, "PBEsol": 1.59, "LDA": 1.64, "HSE06": 1.53}, {"member": "n = 1 (Al47N47)", "r²SCAN+rVV10": 1.57, "r²SCAN": 1.51, "PBEsol": 1.62, "LDA": 1.68, "HSE06": 1.56}, {"member": "n = 2 (Al46N46)", "r²SCAN+rVV10": 1.52, "r²SCAN": 1.46, "PBEsol": 1.57, "LDA": 1.62, "HSE06": 1.5}], "agreement": {"margin": 0.015, "all methods": {"on_each_member's_sign": {"agree": 3, "disagree": 0}, "on_each_pair's_order": {"agree": 2, "disagree": 0, "too_close_to_tell": 1}}, "r²SCAN against r²SCAN+rVV10": {"on_each_member's_sign": {"agree": 3, "disagree": 0}, "on_each_pair's_order": {"agree": 2, "disagree": 0, "too_close_to_tell": 1}, "mean_difference": -0.0567, "mean_absolute_difference_as_percent_of_the_mean_size": 3.7, "mean_absolute_difference_in_changes_between_members_as_percent_of_their_mean_size": 16.7}, "PBEsol against r²SCAN+rVV10": {"on_each_member's_sign": {"agree": 3, "disagree": 0}, "on_each_pair's_order": {"agree": 2, "disagree": 0, "too_close_to_tell": 1}, "mean_difference": 0.06, "mean_absolute_difference_as_percent_of_the_mean_size": 3.9, "mean_absolute_difference_in_changes_between_members_as_percent_of_their_mean_size": 50.0}, "LDA against r²SCAN+rVV10": {"on_each_member's_sign": {"agree": 3, "disagree": 0}, "on_each_pair's_order": {"agree": 2, "disagree": 0, "too_close_to_tell": 1}, "mean_difference": 0.113, "mean_absolute_difference_as_percent_of_the_mean_size": 7.4, "mean_absolute_difference_in_changes_between_members_as_percent_of_their_mean_size": 50.0}, "HSE06 against r²SCAN+rVV10": {"on_each_member's_sign": {"agree": 3, "disagree": 0}, "on_each_pair's_order": {"agree": 2, "disagree": 0, "too_close_to_tell": 1}, "mean_difference": -0.00333, "mean_absolute_difference_as_percent_of_the_mean_size": 1.1, "mean_absolute_difference_in_changes_between_members_as_percent_of_their_mean_size": 66.7}}}, {"quantity": "the wurtzite phase's d33 with its plane clamped, in pm/V", "methods_and_checks": ["DFT, for one domain at 0 K, from structures that the learned potential PET-MAD proposed. Each functional has its own relaxations. Against measurements, the constants d of stress-free cells in r²SCAN+rVV10 had errors of −22 to +28% (9 values) in AlN and its alloys."], "members": [{"member": "n = 0 (Al48N48)", "r²SCAN+rVV10": 3.92, "r²SCAN": 3.81, "PBEsol": 4.48, "LDA": 4.43, "HSE06": 4.02}, {"member": "n = 1 (Al47N47)", "r²SCAN+rVV10": 4.6, "r²SCAN": 4.43, "PBEsol": 5.2, "LDA": 5.15, "HSE06": 4.59}, {"member": "n = 2 (Al46N46)", "r²SCAN+rVV10": 4.96, "r²SCAN": 4.75, "PBEsol": 5.61, "LDA": 5.56, "HSE06": 4.93}], "agreement": {"margin": 0.05, "all methods": {"on_each_member's_sign": {"agree": 3, "disagree": 0}, "on_each_pair's_order": {"agree": 3, "disagree": 0}}, "r²SCAN against r²SCAN+rVV10": {"on_each_member's_sign": {"agree": 3, "disagree": 0}, "on_each_pair's_order": {"agree": 3, "disagree": 0}, "mean_difference": -0.163, "mean_absolute_difference_as_percent_of_the_mean_size": 3.6, "mean_absolute_difference_in_changes_between_members_as_percent_of_their_mean_size": 9.6}, "PBEsol against r²SCAN+rVV10": {"on_each_member's_sign": {"agree": 3, "disagree": 0}, "on_each_pair's_order": {"agree": 3, "disagree": 0}, "mean_difference": 0.603, "mean_absolute_difference_as_percent_of_the_mean_size": 13.4, "mean_absolute_difference_in_changes_between_members_as_percent_of_their_mean_size": 8.7}, "LDA against r²SCAN+rVV10": {"on_each_member's_sign": {"agree": 3, "disagree": 0}, "on_each_pair's_order": {"agree": 3, "disagree": 0}, "mean_difference": 0.553, "mean_absolute_difference_as_percent_of_the_mean_size": 12.3, "mean_absolute_difference_in_changes_between_members_as_percent_of_their_mean_size": 8.7}, "HSE06 against r²SCAN+rVV10": {"on_each_member's_sign": {"agree": 3, "disagree": 0}, "on_each_pair's_order": {"agree": 3, "disagree": 0}, "mean_difference": 0.02, "mean_absolute_difference_as_percent_of_the_mean_size": 1.0, "mean_absolute_difference_in_changes_between_members_as_percent_of_their_mean_size": 12.5}}}, {"quantity": "the wurtzite phase's thickness coupling kt², in %", "methods_and_checks": ["DFT, for one domain at 0 K, from structures that the learned potential PET-MAD proposed. Each functional has its own relaxations. Against measurements, the coupling of stress-free cells in r²SCAN+rVV10 had errors of −4 to +94% (7 values) in AlN and its alloys."], "members": [{"member": "n = 0 (Al48N48)", "r²SCAN+rVV10": 6.8, "r²SCAN": 6.4, "PBEsol": 7.6, "LDA": 7.9, "HSE06": 7.1}, {"member": "n = 1 (Al47N47)", "r²SCAN+rVV10": 7.5, "r²SCAN": 7.0, "PBEsol": 8.2, "LDA": 8.6, "HSE06": 7.6}, {"member": "n = 2 (Al46N46)", "r²SCAN+rVV10": 7.8, "r²SCAN": 7.3, "PBEsol": 8.6, "LDA": 9.0, "HSE06": 7.9}], "agreement": {"margin": 0.15, "all methods": {"on_each_member's_sign": {"agree": 3, "disagree": 0}, "on_each_pair's_order": {"agree": 3, "disagree": 0}}, "r²SCAN against r²SCAN+rVV10": {"on_each_member's_sign": {"agree": 3, "disagree": 0}, "on_each_pair's_order": {"agree": 3, "disagree": 0}, "mean_difference": -0.467, "mean_absolute_difference_as_percent_of_the_mean_size": 6.3, "mean_absolute_difference_in_changes_between_members_as_percent_of_their_mean_size": 10.0}, "PBEsol against r²SCAN+rVV10": {"on_each_member's_sign": {"agree": 3, "disagree": 0}, "on_each_pair's_order": {"agree": 3, "disagree": 0}, "mean_difference": 0.767, "mean_absolute_difference_as_percent_of_the_mean_size": 10.4, "mean_absolute_difference_in_changes_between_members_as_percent_of_their_mean_size": 10.0}, "LDA against r²SCAN+rVV10": {"on_each_member's_sign": {"agree": 3, "disagree": 0}, "on_each_pair's_order": {"agree": 3, "disagree": 0}, "mean_difference": 1.13, "mean_absolute_difference_as_percent_of_the_mean_size": 15.4, "mean_absolute_difference_in_changes_between_members_as_percent_of_their_mean_size": 10.0}, "HSE06 against r²SCAN+rVV10": {"on_each_member's_sign": {"agree": 3, "disagree": 0}, "on_each_pair's_order": {"agree": 3, "disagree": 0}, "mean_difference": 0.167, "mean_absolute_difference_as_percent_of_the_mean_size": 2.3, "mean_absolute_difference_in_changes_between_members_as_percent_of_their_mean_size": 20.0}}}, {"quantity": "the wurtzite phase's C33, in GPa", "methods_and_checks": ["DFT, for one domain at 0 K, from structures that the learned potential PET-MAD proposed. Each functional has its own relaxations. Against measurements, the stiffness of stress-free cells in r²SCAN+rVV10 had errors of −16 to +14% (19 values) in AlN and its alloys."], "members": [{"member": "n = 0 (Al48N48)", "r²SCAN+rVV10": 384.0, "r²SCAN": 384.0, "PBEsol": 354.0, "LDA": 371.0, "HSE06": 381.0}, {"member": "n = 1 (Al47N47)", "r²SCAN+rVV10": 341.0, "r²SCAN": 342.0, "PBEsol": 313.0, "LDA": 327.0, "HSE06": 339.0}, {"member": "n = 2 (Al46N46)", "r²SCAN+rVV10": 306.0, "r²SCAN": 307.0, "PBEsol": 279.0, "LDA": 292.0, "HSE06": 305.0}], "agreement": {"margin": 1.5, "all methods": {"on_each_member's_sign": {"agree": 3, "disagree": 0}, "on_each_pair's_order": {"agree": 3, "disagree": 0}}, "r²SCAN against r²SCAN+rVV10": {"on_each_member's_sign": {"agree": 3, "disagree": 0}, "on_each_pair's_order": {"agree": 3, "disagree": 0}, "mean_difference": 0.667, "mean_absolute_difference_as_percent_of_the_mean_size": 0.2, "mean_absolute_difference_in_changes_between_members_as_percent_of_their_mean_size": 1.3}, "PBEsol against r²SCAN+rVV10": {"on_each_member's_sign": {"agree": 3, "disagree": 0}, "on_each_pair's_order": {"agree": 3, "disagree": 0}, "mean_difference": -28.3, "mean_absolute_difference_as_percent_of_the_mean_size": 8.2, "mean_absolute_difference_in_changes_between_members_as_percent_of_their_mean_size": 3.8}, "LDA against r²SCAN+rVV10": {"on_each_member's_sign": {"agree": 3, "disagree": 0}, "on_each_pair's_order": {"agree": 3, "disagree": 0}, "mean_difference": -13.7, "mean_absolute_difference_as_percent_of_the_mean_size": 4.0, "mean_absolute_difference_in_changes_between_members_as_percent_of_their_mean_size": 1.3}, "HSE06 against r²SCAN+rVV10": {"on_each_member's_sign": {"agree": 3, "disagree": 0}, "on_each_pair's_order": {"agree": 3, "disagree": 0}, "mean_difference": -2.0, "mean_absolute_difference_as_percent_of_the_mean_size": 0.6, "mean_absolute_difference_in_changes_between_members_as_percent_of_their_mean_size": 2.6}}}]}